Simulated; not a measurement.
{"formula": "AgHg3SbO6", "space_group": "R-3c", "property": "band gap under pressure", "method": {"name": "r²SCAN, from cells of slightly less and more volume with the shape and atoms relaxed, at 0 K", "program": "dft", "known_error": "In our tests of r²SCAN on nine mostly stiff crystals without moments, the gap's dE/d ln V was on average 1.0 eV from the measured one and its dE/dP 7 meV per GPa, though a soft crystal's error per GPa can be many times that."}, "notes": ["The slopes leave out spin–orbit coupling, which can change them.", "The remaining notes are on the crystal's structure and ground state.", "r²SCAN puts Cu's and Ag's filled d levels too high, so such a compound's gap is typically 0.8 to 1.5 eV too narrow, and can close."], "caution": "Some of these results are doubtful; see the notes after them.", "values": {"gap_slope_with_pressure_meV_per_GPa": null, "gap_slope_with_log_volume_eV": null, "least_direct_gap_slope_with_log_volume_eV": null, "hydrostatic_bulk_modulus_GPa": 51.0}, "structure": {"cell": {"a": 9.655, "c": 12.609}, "sites": [["Ag", "6a", 0, 0, 0.25], ["Hg", "18e", 0.3427, 0, 0.25], ["Sb", "6b", 0, 0, 0], ["O", "36f", 0.0914, 0.193, 0.4062]], "relaxed_in": "r²SCAN", "starting_structure": "a measured one from the Crystallography Open Database"}, "ground_state": {"method": "r²SCAN", "program": "dft", "energy_above_hull_meV_per_atom": 16, "band_gap_eV": 1.18, "band_gap_with_spin_orbit_eV": 1.19, "magnetic_order": "none"}, "notes_on_the_results": {"notes": ["With 2% less and more volume (steps of 0.02 in ln V), and the shape and atoms relaxed, the pressure changes by +1.13 and −0.91 GPa, which is a bulk modulus of 51.0 GPa. Each 1% of volume changes a by 0.38% and c by 0.23%.", "The r²SCAN gap changes by −6 meV when squeezed and by +16 meV when stretched. Those make no single slope. The squeezed side alone gives a dE/d ln V of 0.29 eV and the stretched side 0.82, and neither counts as a result.", "The least direct gap changes by −6 meV when squeezed and by +16 meV when stretched. Those make no single slope. The squeezed side alone gives a dE/d ln V of 0.29 eV and the stretched side 0.82, and neither counts as a result."]}, "run_times": {"this_property": ["r²SCAN relaxation in a fixed cell, 5 runs (22 atoms, 112 k-points): from 6 s (1 step) to 22 s (5 steps) on 16 vCPUs (AMD EPYC), summing to 75 s.", "r²SCAN single point with band energies, 3 runs (22 atoms, 32 k-points, bands at 24 k-points): 22 to 27 s each on 4 vCPUs (AMD EPYC), summing to 71 s.", "Together these used 25 vCPU-minutes."]}}